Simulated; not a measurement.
{"formula": "RbCu2VS4", "space_group": "Ama2", "property": "point defect", "of": {"defect": "Dy on Cu's site", "site": ["Cu", "4b", 0.25, 0.396, 0.2464]}, "method": {"name": "HSE06 supercell at one k-point, with the atoms held where r²SCAN left them after a search in PBEsol, and corrected for its size, with the 4f electrons of Dy held in the core, as many as Dy³⁺ has", "program": "VASP 6.6.1, with our DFT code for the band gap and the permittivities, and pydefect 0.10.1 for the correction", "known_error": "This sort of defect wasn't checked systematically, but donors' levels deeper than 0.1 eV were 0.3 eV from measured ones on average, and anion vacancies' 0.5 eV; any level at which the 4f shell of Dy gains or loses an electron is missing, and so is any charge that needs one."}, "notes": ["Charges from +2 to 0 were calculated, in a supercell of 64 atoms whose images lie 12.1 Å apart. There, at one mean-value k-point, away from Γ, VASP relaxed twelve defect structures with PBEsol, and then, with r²SCAN, the best at each charge that the defect held. A relaxation stops, often at its first step in the second functional, once it is predicted to gain under 4 meV more in the first or 8 meV in the second, and that gain is counted. One that runs out of steps may have up to 50 meV left. The size correction (after Kumagai and Oba) uses a static permittivity of 7.5 to 8.7 by axis. Of two sites it is on the one that is lowest at a charge of +2, by 0.32 eV in PBEsol. Its other charges were started only there, and on another site its levels may differ.", "The remaining notes are on the crystal's structure and ground state.", "r²SCAN puts Cu's and Ag's filled d levels too high, so such a compound's gap is typically 0.6 to 1.1 eV too narrow, and can close."], "caution": "Some of these results are doubtful; see the notes after them.", "structure": {"cell": {"a": 7.404, "b": 18.397, "c": 5.391}, "sites": [["Rb", "4b", 0.25, 0.1826, 0], ["Cu", "4a", 0, 0, 0.2629], ["Cu", "4b", 0.25, 0.396, 0.2464], ["V", "4b", 0.25, 0.3934, 0.7468], ["S", "4b", 0.25, 0.2991, 0.5096], ["S", "4b", 0.25, 0.4927, 0.5137], ["S", "8c", 0.0095, 0.3942, 0.9814]], "relaxed_in": "r²SCAN", "starting_structure": "a measured one from the Crystallography Open Database"}, "values": {"stable_charges": null, "transition_levels": null}, "ground_state": {"method": "r²SCAN", "program": "our DFT code", "energy_above_hull_meV_per_atom": 0, "magnetic_order": "none"}, "notes_on_the_results": {"notes": ["VASP then ran HSE06 on three of the defect's structures and on the perfect cell, with the atoms held. Those are the states that were stable in r²SCAN or might become so, and the hybrid hasn't tested any other charge. The valence-band top is the perfect cell's highest level, moved by r²SCAN's step from its k-point to the true top, and the gap of 2.1 eV is HSE06's by our DFT code.", "Its levels in HSE06 aren't settled, since not every run finished soundly.", "Counting from the valence-band top, the study from r²SCAN's energies, in the same gap, has (+2/+1) at 0.58 eV; (+1/0) at 1.65 eV.", "These further numbers aren't settled. By HSE06's own states, at +2 and +1, (+2/+1) lies 0.26 eV above the valence-band top."]}, "run_times": {"this_property": ["Our DFT code, r²SCAN single point (16 atoms, 36 k-points): 36 s on 4 vCPUs (Intel Xeon Platinum 8259CL).", "Our DFT code, HSE06 single point with band energies (16 atoms, 48 k-points, bands at 1 k-point): 4.1 min on 16 vCPUs (AMD EPYC).", "Our DFT code, r²SCAN single point with band energies (16 atoms, 48 k-points, bands at 4 k-points): 18 s on 4 vCPUs (AMD EPYC).", "Our DFT code, r²SCAN DFPT Γ-point phonons, permittivity and Born charges with their ground state (16 atoms, 72 k-points, further k-points of its own for the field's response): 4.0 min on 4 vCPUs (AMD EPYC 9R45).", "pydefect, finite-size charge corrections, 11 runs: 2 to 3 s each on 4 vCPUs (AMD EPYC), summing to 24 s.", "Its runs, timed or not, include those on the perfect crystal, and the semilocal search for the defect's structures."]}}